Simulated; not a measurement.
{"formula": "Ca2FePt4Ge3", "space_group": "P-4m2", "property": "relaxed structure and formation energy", "method": {"name": "r²SCAN", "program": "our DFT code", "known_error": "On magnetic metals in our tests, it missed measured formation enthalpies by 0.08 eV per atom and volumes by 2% on average. Its competing phases and elements may have used any of our builds. Put on one zero, their energies agreed within 0.13 meV per atom in nine of ten, but about one magnetic run in fifty ended in another state."}, "notes": ["A learned potential took the relaxation's first steps, and DFT finished it. No distortion of lower symmetry was looked for, except any that an order of spins or orbitals brings, so the crystal may be unstable against one.", "The values with spin–orbit coupling rest on a further run, with no atom moved and the spins started along c. All the others leave it out. In our tests on six compounds, our DFT code and VASP differed by 0.01 eV per atom on average in the coupling's effect on the formation energy.", "The hull is built from a list of measured and predicted phases of these elements, in the same method. Most of those were relaxed by a learned potential and then loosely by DFT, which in a few left the potential's cell as it was.", "In our tests the cohesive energies of 22 transition metals missed by 0.4 eV per atom on average, and a compound carries its elements' errors in proportion.", "The states at the Fermi level are averaged over about 0.1 eV.", "A label such as Pt1 counts that element's sites, in the structure's order.", "Our list of phases has no other structure of this formula, so none was compared.", "r²SCAN puts the magnetic metals Cr, Fe and Co too low in energy beside many of their compounds, so one that has been made can seem unstable, most of all where that element is among its competing phases. In our tests, the formation energies of CoSb, Co₂P, Zr₂Co, HfCo₂, FeGe, FeSi and Cr₃Si lay about 0.1 to 0.2 eV per atom above measured ones, but those of Pt's alloys with Cr or Fe (CrPt₃, FePt, FePt₃ and Fe₃Pt) lay about as far below.", "r²SCAN can give a metal moments that are too large, or that the real one lacks, and can choose the wrong order."], "caution": "Some of these results are doubtful; see the notes after them.", "structure": {"cell": {"a": 4.181, "c": 10.501}, "sites": [["Ca", "2g", 0, 0.5, 0.2469], ["Fe", "1a", 0, 0, 0], ["Pt", "1c", 0.5, 0.5, 0.5], ["Pt", "1d", 0, 0, 0.5], ["Pt", "2g", 0, 0.5, 0.867], ["Ge", "1b", 0.5, 0.5, 0], ["Ge", "2g", 0, 0.5, 0.6368]], "relaxed_in": "r²SCAN", "before_relaxation": {"source": "a calculated one from the Alexandria database", "space_group": "P-4m2", "cell": {"a": 4.157, "c": 10.806}, "sites": [["Ca", "2g", 0, 0.5, 0.2465], ["Fe", "1a", 0, 0, 0], ["Pt", "1c", 0.5, 0.5, 0.5], ["Pt", "1d", 0, 0, 0.5], ["Pt", "2g", 0, 0.5, 0.8649], ["Ge", "1b", 0.5, 0.5, 0], ["Ge", "2g", 0, 0.5, 0.6385]]}}, "values": {"formation_energy_eV_per_atom": -0.764, "energy_above_hull_meV_per_atom": 32, "cohesive_energy_eV_per_atom": 5.08, "band_gap_eV": 0.0, "states_at_fermi_level_per_eV_per_atom": 0.58, "unenhanced_sommerfeld_coefficient_mJ_per_K2_per_mol_of_atoms": 1.36, "density_g_per_cm3": 10.26, "volume_Å3_per_atom": 18.36, "magnetic_order": "ferromagnetic", "kind_of_order_is_decided_in_this_method": false, "net_moment_μB_per_formula_unit": 2.77, "formation_energy_with_spin_orbit_eV_per_atom": -0.748, "band_gap_with_spin_orbit_eV": 0.0, "states_at_fermi_level_with_spin_orbit_per_eV_per_atom": 0.59, "dimensions_of_bonding": 3, "is_polar": false, "nearest_neighbours_Å": {"Pt–Ge": 2.42, "Fe–Pt": 2.51, "Ca–Pt": 3.19}, "neighbours": {"Ca": "8 Pt (4 at 3.19 and 4 at 3.38 Å), 6 Ge (4 at 3.20 and 2 at 3.33 Å) and 2 Fe at 3.33 Å", "Fe": "4 Pt at 2.51 Å, 4 Ge at 2.96 Å and 4 Ca at 3.33 Å [distorted cuboctahedron]", "Pt1 and Pt2": "4 Ge at 2.54 Å, 4 Pt at 2.96 Å and 4 Ca at 3.38 Å", "Pt3": "3 Ge (1 at 2.42 and 2 at 2.51 Å), 2 Fe at 2.51 Å and 4 Ca at 3.19 Å", "Ge1": "4 Pt at 2.51 Å, 4 Fe at 2.96 Å and 4 Ca at 3.33 Å [distorted cuboctahedron]", "Ge2": "5 Pt (1 at 2.42 and 4 at 2.54 Å) and 4 Ca at 3.20 Å"}, "lowest_mixture_of_other_formulas": [{"formula": "Ca4Pt7Ge6", "space_group": "Im-3m", "share_of_atoms": 0.85, "formation_energy_eV_per_atom": -0.893, "structure_is_by_analogy": true}, {"formula": "Fe3Pt", "space_group": "Pm-3n", "share_of_atoms": 0.1, "formation_energy_eV_per_atom": -0.207, "structure_is_from": "Alexandria"}, {"formula": "FePt", "space_group": "P4/mmm", "share_of_atoms": 0.05, "formation_energy_eV_per_atom": -0.341, "structure_is_from": "the Materials Project"}], "energy_above_that_mixture_meV_per_atom": 32}, "notes_on_the_results": {"notes": ["The formation energy is relative to fcc Ca, ferromagnetic bcc Fe, fcc Pt and diamond Ge.", "The Fe₃Pt in the mixture lies 52 meV per atom below a measured form, which is in space group Pm-3m (COD 1523353).", "The magnetic order is undecided, since the lowest states are too close to rank with confidence."]}, "run_times": {"relaxation_and_ground_state": ["The learned potential PET-OMat, first guess at the structure, which DFT may not use (10 atoms): 7 s on 4 vCPUs (Intel Xeon).", "Our DFT code, r²SCAN single point, 4 runs: from 15 s (10 atoms, 256 k-points, light settings) to 26 s (10 atoms, 256 k-points, spin-polarised, light settings) on 4 vCPUs (AMD EPYC), summing to 83 s.", "Our DFT code, r²SCAN single point, 9 runs (spin-polarised): from 19 s (20 atoms, 128 k-points, light settings) to 64 s (40 atoms, 64 k-points, light settings) on 16 vCPUs (AMD EPYC), summing to 4.7 min.", "Our DFT code, r²SCAN relaxation, 3 runs (spin-polarised): from 26 s (10 atoms, 196 k-points, 6 steps) to 65 s (20 atoms, 98 k-points, 6 steps) on 16 vCPUs (AMD EPYC), summing to 2.2 min.", "Our DFT code, r²SCAN single point with band energies (10 atoms, 576 k-points, bands at 126 k-points, spin-polarised): 40 s on 16 vCPUs (AMD EPYC).", "Our DFT code, r²SCAN single point with density of states (10 atoms, 147 k-points, 1,176-point k-mesh for the density of states, spin-polarised): 22 s on 16 vCPUs (AMD EPYC).", "Our DFT code, r²SCAN+SOC single point with density of states (10 atoms, 147 k-points, 1,176-point k-mesh for the density of states): 59 s on 16 vCPUs (AMD EPYC).", "Together these used 2.5 vCPU-hours."]}}